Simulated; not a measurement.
{"formula": "Ca4GdO(BO3)3", "space_group": "Cm", "property": "permittivity and refractive index", "units": {}, "notes": ["The starting structure is a measured one from the Crystallography Open Database, with 18 atoms in the primitive cell.", "Each ground state has the lowest of a few collinear magnetic orders, which needn't be the real crystal's.", "A method without structure_from relaxed the crystal itself. Its time sums all of its runs on this crystal, with any search of magnetic orders. A method with structure_from starts from that ground state, whose runs its time leaves out, and so does one with relaxed_again_from, which then relaxes the crystal by its own method. Runs on elements and free atoms, which many crystals share, are mostly left out too. Machines differ, so like runs' times can differ severalfold. K-points are counted before symmetry."], "calculated": {"the local density approximation": [{"method": "LDA", "program": "dft", "structure_from": "LDA", "calculation": "the dielectric response", "magnetic_order_of_its_ground_state": "antiferromagnetic", "qualified_as": {"refractive index": "of the electrons alone, at long wavelengths", "birefringence": "of the electrons alone, at long wavelengths; in size"}, "values": {"static permittivity": 10.9, "electronic permittivity": 3.35, "refractive index": 1.83, "birefringence": 0.0327}, "details": {"static permittivity": "a mean over directions, with 9.46 along a, 12.4 across it in the plane of a and b, and 10.9 normal to that of the calculated Cm cell", "electronic permittivity": "a mean over directions, with 3.38 along a, 3.37 across it in the plane of a and b, and 3.31 normal to that of the calculated Cm cell", "refractive index": "a mean over directions, with 1.84 along a, 1.84 across it in the plane of a and b, and 1.82 normal to that of the calculated Cm cell"}, "vCPU_hours": 11, "longest_run": "LDA DFPT Γ-point phonons, permittivity and Born charges with their ground state (36 atoms, 24 k-points, spin-polarised): 42 min on 16 vCPUs (AMD EPYC)"}], "GGAs": [{"method": "BLYP", "program": "dft", "structure_from": "BLYP", "calculation": "the dielectric response", "magnetic_order_of_its_ground_state": "antiferromagnetic", "qualified_as": {"refractive index": "of the electrons alone, at long wavelengths", "birefringence": "of the electrons alone, at long wavelengths; in size"}, "values": {"static permittivity": 12.0, "electronic permittivity": 3.17, "refractive index": 1.78, "birefringence": 0.0352}, "details": {"static permittivity": "a mean over directions, with 9.96 along a, 14.1 across it in the plane of a and b, and 11.9 normal to that of the calculated Cm cell", "electronic permittivity": "a mean over directions, with 3.19 along a, 3.19 across it in the plane of a and b, and 3.12 normal to that of the calculated Cm cell", "refractive index": "a mean over directions, with 1.79 along a, 1.79 across it in the plane of a and b, and 1.77 normal to that of the calculated Cm cell"}, "vCPU_hours": 14, "longest_run": "BLYP DFPT Γ-point phonons, permittivity and Born charges with their ground state (36 atoms, 24 k-points, spin-polarised): 53 min on 16 vCPUs (AMD EPYC)"}, {"method": "PBE", "program": "dft", "structure_from": "PBE", "calculation": "the dielectric response", "magnetic_order_of_its_ground_state": "antiferromagnetic", "qualified_as": {"refractive index": "of the electrons alone, at long wavelengths", "birefringence": "of the electrons alone, at long wavelengths; in size"}, "values": {"static permittivity": 12.0, "electronic permittivity": 3.23, "refractive index": 1.8, "birefringence": 0.0355}, "details": {"static permittivity": "a mean over directions, with 10 along a, 13.9 across it in the plane of a and b, and 12 normal to that of the calculated Cm cell", "electronic permittivity": "a mean over directions, with 3.26 along a, 3.26 across it in the plane of a and b, and 3.19 normal to that of the calculated Cm cell", "refractive index": "a mean over directions, with 1.8 along a, 1.8 across it in the plane of a and b, and 1.79 normal to that of the calculated Cm cell"}, "vCPU_hours": 49, "longest_run": "PBE DFPT Γ-point phonons, permittivity and Born charges with their ground state (36 atoms, 24 k-points, spin-polarised): 3.1 h on 16 vCPUs (Intel Xeon)"}, {"method": "PBEsol", "program": "dft", "relaxed_again_from": "r²SCAN", "calculation": "the dielectric response", "magnetic_order_of_its_ground_state": "antiferromagnetic", "qualified_as": {"static permittivity": "on the crystal relaxed again in that", "electronic permittivity": "on the crystal relaxed again in that", "refractive index": "of the electrons alone, at long wavelengths, on the crystal relaxed again in that", "birefringence": "of the electrons alone, at long wavelengths, on the crystal relaxed again in that; in size"}, "values": {"static permittivity": 11.4, "electronic permittivity": 3.31, "refractive index": 1.82, "birefringence": 0.0339}, "details": {"static permittivity": "a mean over directions, with 9.77 along a, 13.1 across it in the plane of a and b, and 11.4 normal to that of the calculated Cm cell", "electronic permittivity": "a mean over directions, with 3.33 along a, 3.33 across it in the plane of a and b, and 3.27 normal to that of the calculated Cm cell", "refractive index": "a mean over directions, with 1.83 along a, 1.83 across it in the plane of a and b, and 1.81 normal to that of the calculated Cm cell"}, "vCPU_hours": 15, "longest_run": "PBEsol DFPT Γ-point phonons, permittivity and Born charges with their ground state (36 atoms, 24 k-points, spin-polarised): 49 min on 16 vCPUs (AMD EPYC)"}, {"method": "PBEsol", "program": "dft", "structure_from": "PBEsol", "calculation": "the dielectric response", "magnetic_order_of_its_ground_state": "antiferromagnetic", "qualified_as": {"refractive index": "of the electrons alone, at long wavelengths", "birefringence": "of the electrons alone, at long wavelengths; in size"}, "values": {"static permittivity": 11.4, "electronic permittivity": 3.31, "refractive index": 1.82, "birefringence": 0.034}, "details": {"static permittivity": "a mean over directions, with 9.77 along a, 13.1 across it in the plane of a and b, and 11.5 normal to that of the calculated Cm cell", "electronic permittivity": "a mean over directions, with 3.34 along a, 3.33 across it in the plane of a and b, and 3.27 normal to that of the calculated Cm cell", "refractive index": "a mean over directions, with 1.83 along a, 1.83 across it in the plane of a and b, and 1.81 normal to that of the calculated Cm cell"}, "vCPU_hours": 18, "longest_run": "PBEsol DFPT Γ-point phonons, permittivity and Born charges with their ground state (36 atoms, 36 k-points, spin-polarised): 69 min on 16 vCPUs (AMD EPYC)"}, {"method": "revPBE", "program": "dft", "structure_from": "revPBE", "calculation": "the dielectric response", "magnetic_order_of_its_ground_state": "antiferromagnetic", "qualified_as": {"refractive index": "of the electrons alone, at long wavelengths", "birefringence": "of the electrons alone, at long wavelengths; in size"}, "values": {"static permittivity": 12.8, "electronic permittivity": 3.19, "refractive index": 1.79, "birefringence": 0.036}, "details": {"static permittivity": "a mean over directions, with 10.5 along a, 15 across it in the plane of a and b, and 12.8 normal to that of the calculated Cm cell", "electronic permittivity": "a mean over directions, with 3.21 along a, 3.21 across it in the plane of a and b, and 3.14 normal to that of the calculated Cm cell", "refractive index": "a mean over directions, with 1.79 along a, 1.79 across it in the plane of a and b, and 1.77 normal to that of the calculated Cm cell"}, "vCPU_hours": 14, "longest_run": "revPBE DFPT Γ-point phonons, permittivity and Born charges with their ground state (36 atoms, 24 k-points, spin-polarised): 53 min on 16 vCPUs (AMD EPYC)"}, {"method": "RPBE", "program": "dft", "structure_from": "RPBE", "calculation": "the dielectric response", "magnetic_order_of_its_ground_state": "antiferromagnetic", "qualified_as": {"refractive index": "of the electrons alone, at long wavelengths", "birefringence": "of the electrons alone, at long wavelengths; in size"}, "values": {"static permittivity": 13.1, "electronic permittivity": 3.17, "refractive index": 1.78, "birefringence": 0.0364}, "details": {"static permittivity": "a mean over directions, with 10.6 along a, 15.4 across it in the plane of a and b, and 13.2 normal to that of the calculated Cm cell", "electronic permittivity": "a mean over directions, with 3.19 along a, 3.2 across it in the plane of a and b, and 3.12 normal to that of the calculated Cm cell", "refractive index": "a mean over directions, with 1.79 along a, 1.79 across it in the plane of a and b, and 1.77 normal to that of the calculated Cm cell"}, "vCPU_hours": 15, "longest_run": "RPBE DFPT Γ-point phonons, permittivity and Born charges with their ground state (36 atoms, 24 k-points, spin-polarised): 56 min on 16 vCPUs (AMD EPYC)"}], "GGAs with dispersion forces": [{"method": "PBE+D3", "program": "dft", "structure_from": "PBE+D3", "calculation": "the dielectric response", "magnetic_order_of_its_ground_state": "antiferromagnetic", "qualified_as": {"refractive index": "of the electrons alone, at long wavelengths", "birefringence": "of the electrons alone, at long wavelengths; in size"}, "values": {"static permittivity": 11.3, "electronic permittivity": 3.26, "refractive index": 1.8, "birefringence": 0.0359}, "details": {"static permittivity": "a mean over directions, with 9.69 along a, 12.8 across it in the plane of a and b, and 11.4 normal to that of the calculated Cm cell", "electronic permittivity": "a mean over directions, with 3.28 along a, 3.28 across it in the plane of a and b, and 3.21 normal to that of the calculated Cm cell", "refractive index": "a mean over directions, with 1.81 along a, 1.81 across it in the plane of a and b, and 1.79 normal to that of the calculated Cm cell"}, "vCPU_hours": 45, "longest_run": "PBE+D3 DFPT Γ-point phonons, permittivity and Born charges with their ground state (36 atoms, 36 k-points, spin-polarised): 2.8 h on 16 vCPUs (Intel Xeon)"}, {"method": "revPBE+D3", "program": "dft", "structure_from": "revPBE+D3", "calculation": "the dielectric response", "magnetic_order_of_its_ground_state": "antiferromagnetic", "qualified_as": {"refractive index": "of the electrons alone, at long wavelengths", "birefringence": "of the electrons alone, at long wavelengths; in size"}, "values": {"static permittivity": 11.3, "electronic permittivity": 3.23, "refractive index": 1.8, "birefringence": 0.0372}, "details": {"static permittivity": "a mean over directions, with 9.74 along a, 12.7 across it in the plane of a and b, and 11.5 normal to that of the calculated Cm cell", "electronic permittivity": "a mean over directions, with 3.26 along a, 3.25 across it in the plane of a and b, and 3.18 normal to that of the calculated Cm cell", "refractive index": "a mean over directions, with 1.8 along a, 1.8 across it in the plane of a and b, and 1.78 normal to that of the calculated Cm cell"}, "vCPU_hours": 43, "longest_run": "revPBE+D3 DFPT Γ-point phonons, permittivity and Born charges with their ground state (36 atoms, 36 k-points, spin-polarised): 2.7 h on 16 vCPUs (AMD EPYC)"}], "meta-GGAs": [{"method": "r²SCAN+D3, with HSE06's ε∞", "program": "dft", "structure_from": "r²SCAN+D3", "calculation": "the dielectric response", "magnetic_order_of_its_ground_state": "antiferromagnetic", "values": {"static permittivity": 10.1}, "details": {"static permittivity": "a mean over directions, with 8.73 along a, 11.5 across it in the plane of a and b, and 10.1 normal to that of the calculated Cm cell"}, "vCPU_hours": 100, "longest_run": "r²SCAN+D3 finite-difference Γ-point phonons with their ground state (36 atoms, 24 k-points, spin-polarised): 54 min on 16 vCPUs (AMD EPYC)", "time_is_shared_with": ["HSE06"]}, {"method": "r²SCAN+D4, with HSE06's ε∞", "program": "dft", "structure_from": "r²SCAN+D4", "calculation": "the dielectric response", "magnetic_order_of_its_ground_state": "antiferromagnetic", "values": {"static permittivity": 10.2}, "details": {"static permittivity": "a mean over directions, with 8.78 along a, 11.6 across it in the plane of a and b, and 10.2 normal to that of the calculated Cm cell"}, "vCPU_hours": 146, "longest_run": "r²SCAN+D4 finite-difference Γ-point phonons with their ground state (36 atoms, 24 k-points, spin-polarised): 1.7 h on 16 vCPUs (Intel Xeon)", "time_is_shared_with": ["HSE06"]}, {"method": "r²SCAN+rVV10, with HSE06's ε∞", "program": "dft", "structure_from": "r²SCAN+rVV10", "calculation": "the dielectric response", "magnetic_order_of_its_ground_state": "antiferromagnetic", "values": {"static permittivity": 10.0}, "details": {"static permittivity": "a mean over directions, with 8.7 along a, 11.4 across it in the plane of a and b, and 9.99 normal to that of the calculated Cm cell"}, "vCPU_hours": 293, "longest_run": "r²SCAN+rVV10 finite-difference Γ-point phonons with their ground state (36 atoms, 36 k-points, spin-polarised): 7.8 h on 16 vCPUs (AMD EPYC)", "time_is_shared_with": ["HSE06"]}, {"method": "r²SCAN, with HSE06's ε∞", "program": "dft", "structure_from": "r²SCAN", "calculation": "the dielectric response", "magnetic_order_of_its_ground_state": "antiferromagnetic", "values": {"static permittivity": 10.3}, "details": {"static permittivity": "a mean over directions, with 8.86 along a, 11.9 across it in the plane of a and b, and 10.3 normal to that of the calculated Cm cell"}, "vCPU_hours": 102, "longest_run": "r²SCAN finite-difference Γ-point phonons with their ground state (36 atoms, 24 k-points, spin-polarised): 65 min on 16 vCPUs (AMD EPYC)", "time_is_shared_with": ["HSE06"]}], "hybrid functionals": [{"method": "B3LYP", "program": "dft", "structure_from": "B3LYP", "calculation": "the dielectric response", "magnetic_order_of_its_ground_state": "antiferromagnetic", "qualified_as": {"refractive index": "of the electrons alone, at long wavelengths", "birefringence": "of the electrons alone, at long wavelengths; in size"}, "values": {"static permittivity": 10.6, "electronic permittivity": 2.89, "refractive index": 1.7, "birefringence": 0.0357}, "details": {"static permittivity": "a mean over directions, with 8.98 along a, 12.5 across it in the plane of a and b, and 10.5 normal to that of the calculated Cm cell", "electronic permittivity": "a mean over directions, with 2.91 along a, 2.92 across it in the plane of a and b, and 2.84 normal to that of the calculated Cm cell", "refractive index": "a mean over directions, with 1.71 along a, 1.71 across it in the plane of a and b, and 1.69 normal to that of the calculated Cm cell"}, "vCPU_hours": 107, "longest_run": "B3LYP DFPT Γ-point phonons with their ground state (36 atoms, 9 k-points, spin-polarised): 2.9 h on 32 vCPUs (Intel Xeon)"}, {"method": "HSE06", "program": "dft", "structure_from": "r²SCAN", "calculation": "the dielectric response", "magnetic_order_of_its_ground_state": "antiferromagnetic", "qualified_as": {"electronic permittivity": "on the structure from r²SCAN", "refractive index": "on the structure from r²SCAN, of the electrons alone, at long wavelengths", "birefringence": "on the structure from r²SCAN, of the electrons alone, at long wavelengths; in size"}, "values": {"electronic permittivity": 2.91, "refractive index": 1.71, "birefringence": 0.0359}, "details": {"electronic permittivity": "a mean over directions, with 2.93 along a, 2.94 across it in the plane of a and b, and 2.87 normal to that of the calculated Cm cell", "refractive index": "a mean over directions, with 1.71 along a, 1.71 across it in the plane of a and b, and 1.69 normal to that of the calculated Cm cell"}, "vCPU_hours": 8.1, "longest_run": "HSE06 DFPT permittivity and Born charges with their ground state (36 atoms, 6 k-points, spin-polarised): 14 min on 32 vCPUs (AMD EPYC)", "time_is_shared_with": ["r²SCAN, with HSE06's ε∞"]}, {"method": "HSE06", "program": "dft", "structure_from": "HSE06", "calculation": "the dielectric response", "magnetic_order_of_its_ground_state": "antiferromagnetic", "qualified_as": {"refractive index": "of the electrons alone, at long wavelengths", "birefringence": "of the electrons alone, at long wavelengths; in size"}, "values": {"static permittivity": 10.6, "electronic permittivity": 2.9, "refractive index": 1.7, "birefringence": 0.0352}, "details": {"static permittivity": "a mean over directions, with 8.95 along a, 12.3 across it in the plane of a and b, and 10.4 normal to that of the calculated Cm cell", "electronic permittivity": "a mean over directions, with 2.92 along a, 2.93 across it in the plane of a and b, and 2.86 normal to that of the calculated Cm cell", "refractive index": "a mean over directions, with 1.71 along a, 1.71 across it in the plane of a and b, and 1.69 normal to that of the calculated Cm cell"}, "vCPU_hours": 103, "longest_run": "HSE06 DFPT Γ-point phonons with their ground state (36 atoms, 9 k-points, spin-polarised): 3.0 h on 32 vCPUs (Intel Xeon)"}, {"method": "HSE06", "program": "dft", "structure_from": "r²SCAN+rVV10", "calculation": "the dielectric response", "magnetic_order_of_its_ground_state": "antiferromagnetic", "qualified_as": {"electronic permittivity": "on the structure from r²SCAN+rVV10", "refractive index": "on the structure from r²SCAN+rVV10, of the electrons alone, at long wavelengths", "birefringence": "on the structure from r²SCAN+rVV10, of the electrons alone, at long wavelengths; in size"}, "values": {"electronic permittivity": 2.93, "refractive index": 1.71, "birefringence": 0.0351}, "details": {"electronic permittivity": "a mean over directions, with 2.96 along a, 2.95 across it in the plane of a and b, and 2.88 normal to that of the calculated Cm cell", "refractive index": "a mean over directions, with 1.72 along a, 1.72 across it in the plane of a and b, and 1.7 normal to that of the calculated Cm cell"}, "vCPU_hours": 9.1, "longest_run": "HSE06 DFPT permittivity and Born charges with their ground state (36 atoms, 8 k-points, spin-polarised): 15 min on 32 vCPUs (Intel Xeon)", "time_is_shared_with": ["r²SCAN+rVV10, with HSE06's ε∞"]}, {"method": "HSE06", "program": "dft", "structure_from": "r²SCAN+D3", "calculation": "the dielectric response", "magnetic_order_of_its_ground_state": "antiferromagnetic", "qualified_as": {"electronic permittivity": "on the structure from r²SCAN+D3", "refractive index": "on the structure from r²SCAN+D3, of the electrons alone, at long wavelengths", "birefringence": "on the structure from r²SCAN+D3, of the electrons alone, at long wavelengths; in size"}, "values": {"electronic permittivity": 2.92, "refractive index": 1.71, "birefringence": 0.0362}, "details": {"electronic permittivity": "a mean over directions, with 2.95 along a, 2.95 across it in the plane of a and b, and 2.87 normal to that of the calculated Cm cell", "refractive index": "a mean over directions, with 1.72 along a, 1.72 across it in the plane of a and b, and 1.7 normal to that of the calculated Cm cell"}, "vCPU_hours": 6.7, "longest_run": "HSE06 DFPT permittivity and Born charges with their ground state (36 atoms, 6 k-points, spin-polarised): 11 min on 32 vCPUs (AMD EPYC)", "time_is_shared_with": ["r²SCAN+D3, with HSE06's ε∞"]}, {"method": "HSE06", "program": "dft", "structure_from": "r²SCAN+D4", "calculation": "the dielectric response", "magnetic_order_of_its_ground_state": "antiferromagnetic", "qualified_as": {"electronic permittivity": "on the structure from r²SCAN+D4", "refractive index": "on the structure from r²SCAN+D4, of the electrons alone, at long wavelengths", "birefringence": "on the structure from r²SCAN+D4, of the electrons alone, at long wavelengths; in size"}, "values": {"electronic permittivity": 2.92, "refractive index": 1.71, "birefringence": 0.0359}, "details": {"electronic permittivity": "a mean over directions, with 2.94 along a, 2.94 across it in the plane of a and b, and 2.87 normal to that of the calculated Cm cell", "refractive index": "a mean over directions, with 1.72 along a, 1.72 across it in the plane of a and b, and 1.69 normal to that of the calculated Cm cell"}, "vCPU_hours": 5.4, "longest_run": "HSE06 DFPT permittivity and Born charges with their ground state (36 atoms, 6 k-points, spin-polarised): 8.5 min on 32 vCPUs (Intel Xeon)", "time_is_shared_with": ["r²SCAN+D4, with HSE06's ε∞"]}, {"method": "HSE06+D3", "program": "dft", "structure_from": "HSE06+D3", "calculation": "the dielectric response", "magnetic_order_of_its_ground_state": "antiferromagnetic", "qualified_as": {"refractive index": "of the electrons alone, at long wavelengths", "birefringence": "of the electrons alone, at long wavelengths; in size"}, "values": {"static permittivity": 9.94, "electronic permittivity": 2.93, "refractive index": 1.71, "birefringence": 0.0345}, "details": {"static permittivity": "a mean over directions, with 8.63 along a, 11.3 across it in the plane of a and b, and 9.91 normal to that of the calculated Cm cell", "electronic permittivity": "a mean over directions, with 2.96 along a, 2.96 across it in the plane of a and b, and 2.89 normal to that of the calculated Cm cell", "refractive index": "a mean over directions, with 1.72 along a, 1.72 across it in the plane of a and b, and 1.7 normal to that of the calculated Cm cell"}, "vCPU_hours": 177, "longest_run": "HSE06+D3 DFPT Γ-point phonons with their ground state (36 atoms, 12 k-points, spin-polarised): 5.4 h on 32 vCPUs (AMD EPYC)"}, {"method": "HSEsol", "program": "dft", "structure_from": "HSEsol", "calculation": "the dielectric response", "magnetic_order_of_its_ground_state": "antiferromagnetic", "qualified_as": {"refractive index": "of the electrons alone, at long wavelengths", "birefringence": "of the electrons alone, at long wavelengths; in size"}, "values": {"static permittivity": 10.2, "electronic permittivity": 2.95, "refractive index": 1.72, "birefringence": 0.0345}, "details": {"static permittivity": "a mean over directions, with 8.75 along a, 11.7 across it in the plane of a and b, and 10.1 normal to that of the calculated Cm cell", "electronic permittivity": "a mean over directions, with 2.97 along a, 2.98 across it in the plane of a and b, and 2.91 normal to that of the calculated Cm cell", "refractive index": "a mean over directions, with 1.72 along a, 1.73 across it in the plane of a and b, and 1.7 normal to that of the calculated Cm cell"}, "vCPU_hours": 102, "longest_run": "HSEsol DFPT Γ-point phonons with their ground state (36 atoms, 12 k-points, spin-polarised): 3.0 h on 32 vCPUs (AMD EPYC)"}, {"method": "PBE0", "program": "dft", "structure_from": "PBE0", "calculation": "the dielectric response", "magnetic_order_of_its_ground_state": "antiferromagnetic", "qualified_as": {"refractive index": "of the electrons alone, at long wavelengths", "birefringence": "of the electrons alone, at long wavelengths; in size"}, "values": {"static permittivity": 10.5, "electronic permittivity": 2.9, "refractive index": 1.7, "birefringence": 0.0347}, "details": {"static permittivity": "a mean over directions, with 8.89 along a, 12.1 across it in the plane of a and b, and 10.4 normal to that of the calculated Cm cell", "electronic permittivity": "a mean over directions, with 2.92 along a, 2.93 across it in the plane of a and b, and 2.85 normal to that of the calculated Cm cell", "refractive index": "a mean over directions, with 1.71 along a, 1.71 across it in the plane of a and b, and 1.69 normal to that of the calculated Cm cell"}, "vCPU_hours": 85, "longest_run": "PBE0 DFPT Γ-point phonons with their ground state (36 atoms, 9 k-points, spin-polarised): 2.5 h on 32 vCPUs (AMD EPYC)"}]}, "without_a_value": [{"methods": ["the dielectric response, on r²SCANh"], "why": "It ran, and gave no value of this that we count. Its report says: A magnet's response isn't set up here in r²SCANh."}, {"methods": ["the dielectric response, on r²SCAN0"], "why": "It ran, and gave no value of this that we count. Its report says: A magnet's response isn't set up here in r²SCAN0."}]}